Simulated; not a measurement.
{"formula": "Ni3Cu", "space_group": "P-6m2", "property": "orbital make-up of the electronic states", "method": {"name": "r²SCAN, with Löwdin's projections of the states", "program": "our DFT code", "known_error": "In our tests on 61 crystals, our DFT code and VASP agreed within 0.05 eV on a centre and 1 point on a share nine times in ten, but another choice of orbitals often changes a share by 10 to 60% of itself, and typically moves a centre by 0.1 eV, or by 0.3 for an early metal's d and 0.7 for a metal's p."}, "notes": ["Our DFT code projects the states on free atoms' orbitals, made orthogonal by Löwdin's method, and our own script averages over energy, so counts and shares are approximate.", "A shell's centre is the mean energy of the middle 80% of its filled states, over all its element's atoms, and its marks are the means around their 10% and 90% points. Its count includes its share of the bonds, so a formally empty shell has one too.", "Energies are from the Fermi level, and states are counted down to −12 eV. A shell may have gaps between its marks, so its centre is a mean and needn't be a level. Weight in a distant band can pull a mark far out, and the centre too.", "Densities of states are of both spins, and are converged to about 5%, except beside narrow peaks and in dips. Those at the Fermi level are averaged over about 0.1 eV, so beside a steep edge they take in its tail.", "The rest of the states lies in shells that aren't named, such as most elements' outer s, or in no orbital, as between the atoms. Most metals' empty p shells aren't projected on, so their neighbours' counts and shares take in part of that weight.", "The remaining notes are on the crystal's structure and ground state.", "r²SCAN can give a metal moments that are too large, or that the real one lacks, and can choose the wrong order."], "caution": "The crystal's structure or ground state is in some doubt; see the notes after the results.", "values": {"filled_shells": {"Ni 3d": {"electrons_per_atom": 8.8, "centre_eV": -2.23, "lower_mark_eV": -4.3, "upper_mark_eV": -0.7}, "Cu 3d": {"electrons_per_atom": 9.8, "centre_eV": -2.99, "lower_mark_eV": -4.6, "upper_mark_eV": -1.4}}, "states_at_the_fermi_level_per_eV_per_atom": 0.85, "mean_states_per_eV_per_atom_in_ranges_from_the_fermi_level": {"−1.5 to 0 eV": 1.74, "−0.3 to 0 eV": 1.1, "0 to 0.3 eV": 0.88, "0 to 1.5 eV": 0.57}, "shares_at_the_fermi_level_percent": {"Ni 3d": 85, "Cu 3d": 4, "the rest": 11}, "states_at_the_fermi_level_per_eV_per_atom_of_its_element": {"Ni 3d": 0.97, "Cu 3d": 0.14}}, "structure": {"cell": {"a": 2.47, "c": 8.147}, "sites": [["Ni", "1a", 0, 0, 0], ["Ni", "2h", "1/3", "2/3", 0.2455], ["Cu", "1f", "2/3", "1/3", 0.5]], "relaxed_in": "r²SCAN", "starting_structure": "a calculated one from the Alexandria database"}, "ground_state": {"method": "r²SCAN", "program": "our DFT code", "energy_above_hull_meV_per_atom": 37, "magnetic_order": "ferromagnetic", "kind_of_order_is_decided_in_this_method": false}, "notes_on_the_results": {"notes": ["Within 1.5 eV of the Fermi level the density of states, per eV and atom and averaged over about 0.1 eV, is highest (2.75) at −1.05 eV. Within 1.5 eV of the Fermi level it is lowest (0.28) at the upper end of that range.", "The remaining notes are on the crystal's structure and ground state.", "Another structure of this formula, one from Alexandria in space group R-3m, lies 11 meV per atom below the crystal.", "The magnetic order is undecided, since the lowest states are too close to rank with confidence."]}, "run_times": {"this_property": ["Our DFT code, r²SCAN single point with density of states (4 atoms, 1,280 k-points, 7,200-point k-mesh for the density of states, spin-polarised): 76 s on 4 vCPUs (AMD EPYC)."]}}